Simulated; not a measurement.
{"formula": "Ca4NiO6", "space_group": "R-3c", "property": "point defect", "of": {"defect": "interstitial O"}, "method": {"name": "DD-RSH-CAM supercell at one k-point, with the atoms held where r²SCAN left them after a search in PBEsol, and corrected for its size", "program": "VASP 6.6.1, with our DFT code for the band gap and the permittivities, and pydefect 0.10.1 for the correction"}, "notes": ["Charges from +2 to −2 were calculated, in a supercell of 88 atoms whose images lie 11.1 Å apart. There, at one mean-value k-point, away from Γ, VASP relaxed 16 defect structures with PBEsol, and then, with r²SCAN, the best at each charge that the defect held. A relaxation stops, often at its first step in the second functional, once it is predicted to gain under 4 meV more in the first or 8 meV in the second, and that gain is counted. One that runs out of steps may have up to 50 meV left. The size correction (after Kumagai and Oba) uses a static permittivity of 15.2 to 16.2 by axis.", "Each charge's spin was chosen at a k-point that splits degenerate levels, and in PBEsol unless another came close there, so a higher one may be the true one. Only its likeliest places were calculated, so a lower one may have been missed. Only the nearest neighbours are listed, so longer bonds may be left out. The host's Ni may turn high-spin beside a defect, which wasn't sought, so lower states may have been missed.", "The remaining notes are on the crystal's structure and ground state.", "The gap in r²SCAN is typically 20 to 30% too narrow, by our tests."], "caution": "Some of these results are doubtful; see the notes after them.", "values": {"host_band_gap_eV": 4.25, "stable_charges": null, "transition_levels": [{"charges": "+1/-1", "above_valence_band_eV": null, "below_conduction_band_eV": null}]}, "structure": {"cell": {"a": 9.093, "c": 11.075}, "sites": [["Ca", "6a", 0, 0, 0.25], ["Ca", "18e", 0.3714, 0, 0.25], ["Ni", "6b", 0, 0, 0], ["O", "36f", 0.0296, 0.1846, 0.4006]], "relaxed_in": "r²SCAN", "starting_structure": "a guess, made by putting other elements into another crystal's structure, and relaxing or resizing it with learned potentials"}, "ground_state": {"method": "r²SCAN", "program": "our DFT code", "energy_above_hull_meV_per_atom": 0, "magnetic_order": "none"}, "notes_on_the_results": {"notes": ["VASP then ran DD-RSH-CAM on five of the defect's structures and on the perfect cell, with the atoms held. Those are the states that were stable in r²SCAN or might become so, and the hybrid hasn't tested any other charge. The valence-band top is the perfect cell's highest level, moved by r²SCAN's step from its k-point to the true top, and the gap of 4.3 eV is DD-RSH-CAM's by our DFT code. DD-RSH-CAM's share of exact exchange falls from 100% at short range to 20% at long range, which is the inverse of the crystal's electronic permittivity, and is half way between at 0.3 Å. Where a band edge is made of d levels whose shell isn't full, DD-RSH-CAM's gap can be far too wide: by 1 to 3 eV in the monoxides from MnO to NiO (Liu et al., 2020, J. Phys.: Condens. Matter 32, 015502). In our tests it is 0.7 eV too wide in TiO₂, whose shell is empty, and in LiCoO₂, whose cobalt has no moment, it is 6.5 eV where HSE06 gives 4.2.", "The study in r²SCAN has these doubts. At a charge of −1, but for the move of the conduction-band bottom to HSE06's, electrons are bound hardly more deeply than in the perfect crystal, if at all, and may lie on the host. So that charge isn't counted. Whether a charge more negative than 0 is stable isn't known, since that turns on an energy that this method can't give. The hybrid ran only on its structures, so a level beside a charge of −1 isn't settled here either.", "As the Fermi level rises through the gap, the defect's charge seems to go from +1 to −1. (+1/−1) isn't settled: at a charge of 0, a further hole may well be held like the one before it, but this method can't show by how much. Whatever that state's energy, the charges +1 and −1 cross 1.40 eV above the valence-band top and 2.85 eV below the conduction-band bottom, so the acceptor level is at least that deep. The charge of +1 may not be stable at all, since the state at a charge of 0 may lie lower.", "Counting from the valence-band top, the study from r²SCAN's energies, in HSE06's gap of 3.0 eV, has (+2/+1) at 0.01 eV; (+1/0) at 0.58 eV; (0/−1) at 2.49 eV. That puts (+2/+1) 3.03 eV, (+1/0) 2.46 eV and (0/−1) 0.55 eV below HSE06's conduction-band bottom. Not all of that study's levels are settled.", "At a charge of −1, with one unpaired electron and 52% of the atoms' spin on eight Ni, it has 1 O at 1.46 Å. At a charge of +1, with one unpaired electron, it has 1 O at 1.38 Å.", "At a charge of −1, DD-RSH-CAM leaves a force of 1.8 eV/Å, net of any in the perfect cell, on an atom, so that state might gain up to some tenths of an eV by relaxing.", "At a charge of +1 and −1 the host's own atoms have taken moments in the hybrid, which the runs without spin lack. That can make it far too stable, so these levels and energies can't be trusted.", "These further numbers aren't settled. By DD-RSH-CAM's own states, at +2, +1, 0, −1 and −2, (0/−1) lies 1.32 eV inside the valence band."], "on_the_method": {"known_error": "This sort of defect wasn't checked systematically, but donors' levels deeper than 0.1 eV were 0.4 eV from measured ones on average, and anion vacancies' 0.2 eV."}}, "run_times": {"this_property": ["Our DFT code, r²SCAN DFPT permittivity and Born charges with their ground state (22 atoms, 54 k-points, further k-points of its own for the field's response): 20 s on 16 vCPUs (AMD EPYC).", "Our DFT code, RPA@r²SCAN dielectric matrix at one q-point with its ground state (22 atoms, 4 k-points, 1,103 empty bands, 150 eV screening cutoff): 35 s on 16 vCPUs (Intel Xeon).", "Our DFT code, DD-RSH-CAM single point (22 atoms, 32 k-points): 47 s on 16 vCPUs (AMD EPYC).", "Our DFT code, r²SCAN single point (22 atoms, 32 k-points): 10 s on 4 vCPUs (Intel Xeon).", "Our DFT code, HSE06 single point (22 atoms, 32 k-points): 48 s on 16 vCPUs (Intel Xeon).", "Our DFT code, r²SCAN single point with band energies (22 atoms, 108 k-points, bands at 4 k-points): 24 s on 4 vCPUs (Intel Xeon).", "Our DFT code, r²SCAN DFPT Γ-point phonons, permittivity and Born charges with their ground state (22 atoms, 54 k-points, further k-points of its own for the field's response): 97 s on 16 vCPUs (Intel Xeon).", "pydefect, finite-size charge corrections, 19 runs: 2 to 3 s each on 4 vCPUs, summing to 43 s.", "Its runs, timed or not, include those on the perfect crystal, and the semilocal search for the defect's structures."]}}